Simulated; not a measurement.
{"formula": "Cs2RbUBr8", "space_group": "P2/m", "property": "effective masses", "method": {"name": "r²SCAN+rVV10 without spin–orbit coupling or phonons, as the bare bands' conductivity masses, averaged over each edge's carriers at 300 K", "program": "The DFT code and BoltzTraP2 26.3.1"}, "notes": ["A carrier's mass is the harmonic mean over directions.", "The distance to the next band is the least at one k-point, among the states within 0.1 eV of the edge.", "A density-of-states mass is that of one band with both spins which would hold as many carriers.", "The moments are held in their order, which a real crystal may have lost at 300 K. Another order, even of nearly the same energy, can halve or double a heavy mass.", "Values are capped at 50 mₑ. A heavier mass is only rough, and the interpolation's noise can make it far too light.", "In reality an actinide's 5f bands are much changed by spin–orbit coupling and by correlation, which are left out, so the figures for any edge that is made of them are only a rough guide.", "Coordinates of k are in the reciprocal axes of the conventional cell.", "The remaining notes are on the crystal's structure and ground state.", "A partly filled 5f shell has several states in r²SCAN, and a calculation can end in one that is up to 0.1 eV per atom above the lowest, with another gap and another ranking of the magnetic orders.", "The ground state's moments on uranium are the spins alone, without the orbital moments that spin–orbit coupling brings. The real moments on uranium, and their order, may be quite different, or they may vanish.", "r²SCAN puts the filled 5f levels of uranium too high and the empty ones too low, so the real gap may be much wider than r²SCAN's, as it was by 1.5 to 2 eV in our tests of three dioxides.", "With spin–orbit coupling a gap in r²SCAN+rVV10 is usually too narrow, so it needn't be nearer the real one than the gap without.", "r²SCAN+rVV10 can choose the wrong magnetic order, or give one to a crystal that really has none."], "caution": "Some of these results are doubtful; see the notes after them.", "structure": {"cell": {"a": 6.11, "b": 10.66, "c": 8.125, "beta": 107.36}, "sites": [["Cs", "2i", 0, 0.233, 0], ["Rb", "1g", 0.5, 0, 0.5], ["U", "1h", 0.5, 0.5, 0.5], ["Br", "2m", 0.1068, 0, 0.7477], ["Br", "2n", 0.072, 0.5, 0.2871], ["Br", "4o", 0.4111, 0.3143, 0.6983]], "relaxed_in": "r²SCAN+rVV10", "starting_structure": "a calculated one from the Alexandria database"}, "values": {"electron_mass_mₑ": 21, "electron_masses_by_direction_mₑ": {"along b": 19, "at 2° from the normal to the ab plane": 20, "at 2° from a": 25}, "electron_density_of_states_mass_mₑ": 9.0, "effective_density_of_conduction_states_at_300_K_per_cm3": 6.8e+20, "conduction_bottom_at": "zone-boundary point k = (0.5, 0.5, 0)", "distance_to_the_next_conduction_band_of_its_spin_eV": 0.0, "distance_to_the_conduction_bottom_of_the_other_spin_eV": 0.4, "hole_mass_mₑ": 5.1, "hole_masses_by_direction_mₑ": {"normal to the ab plane": 2.0, "along a": 10, "along b": "over 50"}, "hole_density_of_states_mass_mₑ": 4.8, "effective_density_of_valence_states_at_300_K_per_cm3": 2.7e+20, "valence_top_at": "zone-boundary point k = (0, 0.5, 0)", "distance_to_the_next_valence_band_of_its_spin_eV": 0.33, "distance_to_the_valence_top_of_the_other_spin_eV": 0.01}, "ground_state": {"method": "r²SCAN+rVV10", "program": "dft", "energy_above_hull_meV_per_atom": 100, "magnetic_order": "ferromagnetic", "kind_of_order_is_decided_in_this_method": false}, "notes_on_the_results": {"notes": ["Holes, whose edge lies at the zone-boundary point k = (0, 0.5, 0): 2.03 mₑ normal to the ab plane, 10.2 along a and 750 along b, with a harmonic mean of 5.06. Their density-of-states mass, that of one band with both spins which would hold as many carriers as all their valleys do, is 4.82 mₑ. At the edge's own wavevector, the next band of its spin lies 0.43 eV lower. Among the states within 0.1 eV of the edge, that vertical distance falls to about 0.33 eV. The other spin's edge lies about 0.01 eV lower.", "HSE06 puts the conduction bottom at zone-boundary point k = (0, 0, 0.5), so the electrons' masses may differ from these.", "The gap of these bands, 0.45 eV, is well under HSE06's, 1.21, so their edges may be other states than the real ones, or have other shapes.", "The remaining notes are on the crystal's structure and ground state.", "The crystal's relaxation moved far from the starting structure.", "The crystal's strongest bonds, judged by their lengths, formed layers before its relaxation, and now form a three-dimensional network.", "The magnetic order is undecided, since the lowest states are too close to rank with confidence."], "on_the_method": {"known_error": "We have no test on magnets or on bands as narrow as its electrons' and holes', whose masses depend strongly on the functional, and whose real carriers often hop as small polarons."}}, "run_times": {"this_property": ["r²SCAN+rVV10 single point with band energies, 5 runs (12 atoms, 80 k-points, spin-polarised): from 32 s (bands at 38 k-points) to 2.0 min (bands at 320 k-points) on 16 vCPUs, summing to 4.9 min.", "BoltzTraP2, band interpolation and Boltzmann transport (12 atoms, 13 bands, 351 irreducible k-points): 4 s on 4 vCPUs (AMD EPYC).", "Together these used 78 vCPU-minutes."]}}